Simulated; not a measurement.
{"formula": "YZn12", "space_group": "I4/mmm", "property": "surface energy and work function", "of": {"face": "(1 0 0)", "terminations": ["half a plane of Zn, with Zn at 0.64 Å and 4 Zn at 0.92 Å beneath it as cut", "half a plane of Zn, with YZn4 at 1.27 Å beneath it as cut"]}, "method": {"name": "r²SCAN on a slab", "program": "dft", "known_error": "In our r²SCAN tests, work functions were 0.2 eV too low on average and up to 0.7 (37 faces of 16 crystals), and five elements' mean surface energies within 21% of measurement; compounds' are untested."}, "notes": ["The surface stress is rough: in our test on one face of a metal, it went from 0.8 to 1.9 N/m with the mesh and the thickness.", "The cut leaves half of one plane on each side, and a face that ends in a whole plane can have very different values.", "The cut breaks 41.3 Zn–Zn (2.54 to 3.13 Å) and 16.7 Y–Zn (3.11 to 3.35 Å) bonds per nm², for the two new faces together.", "The slab's two sides differ, so its energy and stress are their means, and any pair of numbers is in the order of the terminations.", "The slab is bare and stoichiometric. A learned potential (PET-OMat) chose its cut and starting positions, from which r²SCAN relaxed it, with its middle held. A reconstruction may have been missed, and no other thickness was tried."], "caution": "Some of these results are doubtful; see the notes after them.", "structure": {"cell": {"a": 8.755, "c": 5.123}, "sites": [["Y", "2a", 0, 0, 0], ["Zn", "8f", 0.25, 0.25, 0.25], ["Zn", "8i", 0.3548, 0, 0], ["Zn", "8j", 0.2817, 0.5, 0]], "relaxed_in": "r²SCAN", "starting_structure": "a measured one from the Crystallography Open Database", "slab": {"atoms": 78, "thickness_A": 13.1, "surface_cell": {"a": 8.75, "b": 10.25, "gamma": 90.0}}}, "values": {"mean_surface_energy_J_per_m2": 1.17, "work_function_eV": [4.41, 4.29], "mean_tensile_surface_stress_averaged_over_directions_N_per_m": 1.3, "outer_atoms_move_out_from_slab_middle_A": [{"Zn": -0.28}, {"Zn": -1.54}]}, "ground_state": {"method": "r²SCAN", "program": "dft", "energy_above_hull_meV_per_atom": 0, "magnetic_order": "none"}, "notes_on_the_results": {"notes": ["Relaxing forms new Zn–Zn bonds of 2.69 Å in place of severed ones.", "It moves Zn atoms by up to 2.0 Å, so the values are of a face that has rearranged, and may no longer end as it was cut.", "Another cut of this face gives 1.16 J/m², as the mean of its two sides."]}, "run_times": {"this_property": ["The learned potential PET-OMat, first guess at the structure, which DFT may not use (13 atoms): 8 s on 4 vCPUs (Intel Xeon).", "The learned potential PET-OMat, screening and relaxations of candidate slabs, 3 runs (at most 112 atoms): from 1.8 min (1 face) to 7.2 min (12 faces) on 16 vCPUs (AMD EPYC), summing to 11 min.", "r²SCAN relaxation in a fixed cell, 8 runs (cell with vacuum): from 55 s (52 atoms, 24 k-points, 4 steps) to 4.8 min (78 atoms, 18 k-points, 5 steps) on 16 vCPUs, summing to 17 min.", "r²SCAN single point, 15 runs: from 15 s (13 atoms, 11×11×11 k-mesh) to 5.5 min (78 atoms, 45 k-points, cell with vacuum) on 16 vCPUs (AMD EPYC), summing to 25 min.", "Together these used 14 vCPU-hours.", "These runs were for 8 cuts of its faces together."]}}